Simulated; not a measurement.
{"formula": "Ba2SbO2SBr", "space_group": "P2_1/m", "property": "Bader charges", "method": {"name": "r²SCAN+rVV10, with Bader's analysis of the density", "program": "our DFT code", "known_error": "In our tests on over 100 crystals, our DFT code's and VASP's mean charges of an element differed by 0.01 e in the median, and by about 0.3 e at most, in perchlorates, where our DFT code's match a calculation with all the electrons."}, "notes": ["A Bader charge is not an oxidation state: in a salt it's usually smaller, and in an alloy it also counts how the atoms share the space.", "Our own script averages the atoms' charges, and gives any maximum of the density on a bond between two like atoms of a non-metal or metalloid to those atoms.", "The values leave out spin–orbit coupling.", "The remaining notes are on the crystal's structure and ground state.", "The gap in r²SCAN+rVV10 is typically 20 to 30% too narrow, by our tests."], "structure": {"cell": {"a": 7.712, "b": 5.961, "c": 7.825, "beta": 92.65}, "sites": [["Ba", "2e", 0.0778, 0.25, 0.3276], ["Ba", "2e", 0.3224, 0.25, 0.8232], ["Sb", "2e", 0.6385, 0.25, 0.4753], ["O", "4f", 0.2016, 0.5103, 0.5769], ["S", "2e", 0.478, 0.25, 0.1995], ["Br", "2e", 0.8896, 0.25, 0.8948]], "relaxed_in": "r²SCAN+rVV10", "starting_structure": "a calculated one from the Open Quantum Materials Database"}, "values": {"mean_charges_e": {"Ba": 1.57, "Sb": 1.56, "O": -1.35, "S": -1.21, "Br": -0.81}, "mean_basin_volumes_Å3": {"Ba": 26.3, "Sb": 22.3, "O": 15.8, "S": 33.3, "Br": 39.7}}, "ground_state": {"method": "r²SCAN+rVV10", "program": "our DFT code", "energy_above_hull_meV_per_atom": 11, "magnetic_order": "none"}, "run_times": {"this_property": ["Our DFT code, r²SCAN+rVV10 single point with Bader charges (14 atoms, 120 k-points): 10 s on 16 vCPUs (AMD EPYC)."]}}